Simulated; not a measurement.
{"formula": "CaP4", "space_group": "P2_1/c", "property": "large polarons", "method": {"name": "r²SCAN, by Fröhlich's model and Feynman's solution of it, from the band masses, the Born charges and the vibrations at Γ", "program": "dft", "known_error": "In our tests on six simple semiconductors and halides, the electrons' coupling lay within 20% of the value that follows from measurements in five (listed by Devreese, arXiv:cond-mat/0004497) and was half of it in CuCl (whose measured phonon we took from memory), and holes, edges of d or f bands and compounds of Pb, Bi or Po weren't tested."}, "notes": ["Masses are in electron masses, at the polar phonons' energy from each band edge, and α is the Fröhlich coupling. The model leaves out short-range forces, which can trap a carrier whatever its α.", "Here k is in the reciprocal vectors of the cell that is given."], "caution": "Some of these results are doubtful; see the notes after them.", "values": {"electron_frohlich_coupling": 0.796, "electron_polaron_binding_meV": 19, "electron_polaron_mass_m_e": 1.0, "hole_frohlich_coupling": 0.69, "hole_polaron_binding_meV": 17, "hole_polaron_mass_m_e": 0.68, "mean_longitudinal_polar_phonon_meV": 24}, "structure": {"cell": {"a": 5.722, "b": 5.239, "c": 7.814, "beta": 98.23}, "sites": [["Ca", "2a", 0, 0, 0], ["P", "4e", 0.2876, 0.2052, 0.7595], ["P", "4e", 0.4043, 0.5961, 0.1016]], "relaxed_in": "r²SCAN", "starting_structure": "a calculated one from the Alexandria database"}, "ground_state": {"method": "r²SCAN", "program": "dft", "energy_above_hull_meV_per_atom": 12, "magnetic_order": "none"}, "notes_on_the_results": {"notes": ["ε∞ is 7.97 and ε₀ is 11.0, and 1/ε∞ − 1/ε₀, as a mean over directions, is 0.0352. The longitudinal polar modes that screen most lie between 11 and 54 meV. One mean stands for them only roughly.", "Electrons, at a point near k = (0.11, 0, −0.19): the conductivity mass is 0.84, and α uses ⟨√m⟩² = 0.87. Summed over the polar modes, α is 0.80, and with a mean phonon of 24 meV the length √(ħ/2mω) is 13.5 Å. The polaron is bound by 19.4 meV, and its mass is 1.0. With the band's anisotropy, the coupling adds to the polaron's mass, to first order, as α = 1.01 would in a round band. By direction and band, the masses run from about 0.33 to 1.7 or more, so one mass stands for them only roughly.", "Holes, at the zone-boundary point k = (0.5, 0, 0): the conductivity mass is 0.60, and α uses ⟨√m⟩² = 0.62. Summed over the polar modes, α is 0.69, and with a mean phonon of 24 meV the length √(ħ/2mω) is 16.0 Å. The polaron is bound by 16.6 meV, and its mass is 0.68.", "Each band within 0.12 eV of an edge is calculated out to 0.4 Å⁻¹ from it, and interpolated smoothly between the calculated directions. The conductivity mass is from the carriers' mean squared speed in those bands, by Boltzmann's weights. Their kT is set to two fifths of the phonons' energy, so that a parabolic band's current would be carried at that energy.", "For the coupling and the range of masses, a band is taken as a parabola in each direction, which understates α and the polaron's mass where it flattens further out. Where it doesn't reach the phonons' energy, the parabola is fitted where it comes nearest to that, and is rough. In the coupling, a split-off band counts by its Boltzmann factor at 300 K, or is left out if it's over 0.04 eV away and flat in some direction. A polaron's mass is the conductivity mass times the factor that Feynman's whole solution gives for the ellipsoid that best fits its band.", "With so narrow a calculated gap, ε∞ and a light band's mass can be far off, and the polarons' values with them.", "The remaining notes are on the crystal's structure and ground state.", "At its size, the gap in r²SCAN is typically 20 to 40% too narrow, by our tests, and can be under half the real one."]}, "run_times": {"this_property": ["r²SCAN DFPT Γ-point phonons, permittivity and Born charges with their ground state (10 atoms, 96 k-points, further k-points of its own for the field's response): 30 s on 16 vCPUs (AMD EPYC).", "r²SCAN single point with band energies, 2 runs (10 atoms, 96 k-points): 6 s (bands at 105 k-points) and 7 s (bands at 197 k-points) on 16 vCPUs.", "r²SCAN single point with band energies (10 atoms, 96 k-points, bands at 1 k-point): 7 s on 4 vCPUs (AMD EPYC).", "Together these used 12 vCPU-minutes."]}}